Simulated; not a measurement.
{"material": "amorphous SiO₂/largely crystalline HfO₂ with an oxide layer of 75% In and 25% Mg", "family": "dipole layers between amorphous silica and largely crystalline hafnia", "design": {"dopant": "Mg", "codopant": "In", "share": 75}, "added_cations_1e14_per_cm2": {"In": 5.44, "Mg": 1.81}, "method": "Learned potentials made this structure. NEP89 quenched the two films, and PET-MAD relaxed them, and then, with every mass set to 25 u, melted the middle of the stack at 5000 K, held it at 3200 K for 4.5 ps, cooled it to 1400 K in 9 ps and then to 100 K, and relaxed it. r²SCAN at 500 eV (PAW, Γ point, dipole correction) then relaxed it for up to 12 steps, towards 0.12 eV/Å. Atoms tagged 0 stayed where the potentials put them, and those tagged 2 moved as one body. The undoped stacks' and crystalline oxides' values were calculated beforehand in the DFT code, with the same PAW files. A threshold shift is the vacuum step of a blank, which is the same stack with a layer of HfO₂, less this stack's.", "check_against_measurements": "This method missed its check: for six elements, differences between mean shifts were 0.32 V off, where 0.25 was allowed and predicting no change gives 0.44. That supports a large change's direction, and not its size. The other quantities are unchecked. No measured shift was compared for In.", "limits": "There is no silicon channel, gate metal or fixed charge, and the layer was put at the interface by hand. The potentials have no explicit long-range electrostatics. PET-MAD's energies favour large dipoles more than r²SCAN's do, so it probably exaggerates differences between layers. The slab's free faces can set its gap. The melt's height is fixed by an assumed volume for each oxide, which the added thickness mostly repeats.", "note": "This is one small glass. Its step scatters from glass to glass by 0.6 to 1.2 V, depending on the layer, so only the mean of many is a prediction. A state's shares are as the DFT code divides it among the atoms, and another division would give other shares.", "zero_of_the_shifts": "The blank only adds HfO₂ to HfO₂, which should shift nothing, yet its vacuum step lies 0.26 ± 0.05 V from that of the stack with no layer, for an unknown cause. So the zero of these shifts is unsure by about that much, and those from the blank were mostly more negative than the measured ones.", "threshold_shift_of_all_cells_V": {"mean": -0.276, "standard_error": 0.065, "cells": 128, "mean_from_the_stack_with_no_layer": -0.012}, "r2SCAN": {"vacuum_step_hafnia_less_silica_eV": -1.062, "slab_gap_eV": 3.384, "highest_filled_state_shares": {"Si": 0.01, "O": 0.95, "Hf": 0.04, "In": 0.01, "Mg": 0.0}, "lowest_empty_state_shares": {"Si": 0.02, "O": 0.58, "Hf": 0.09, "In": 0.29, "Mg": 0.02}, "threshold_shift_V": -0.722, "largest_force_left_eV_per_angstrom": 0.078, "dopants": {"In": {"effective_coordination_number": 5.09, "oxygen_bond_angstrom": 2.135, "share_of_its_oxygens_on_Si": 0.21, "share_of_its_oxygens_on_Hf": 0.83}, "Mg": {"effective_coordination_number": 4.04, "oxygen_bond_angstrom": 2.052, "share_of_its_oxygens_on_Si": 0.38, "share_of_its_oxygens_on_Hf": 0.5}}, "Si_O_Si_bridges": 43, "oxygens_on_one_Si": 10, "O_O_bonds": 0}, "structure_from_the_learned_potentials": {"cell_angstrom": [10.5, 10.5, 29.0], "elements": "Si Si Si O O Si O Si O O O O O Si O Si O Si O O O Si O O Si O O O O O Si Si Si O Si Si O Si O O O O Si O Si O O O O O Si Si O O O Si Si O O O Si O O Si O O O O O O O O O O Hf O Hf Hf Hf O O Hf O O O O O O Hf Hf O Hf Hf O O Hf Hf O O Hf Hf Hf O O O Hf O Hf O Hf Hf O O O O O Hf O O Hf O O O O O O O O O O Hf O O O O O Hf O O Hf O O O Hf In In O O In In O Mg O O In O O O O In O O Mg", "tags": "0111111110000101010111011111001000110011111001111100000000010000100101112111222211211221122121221212212121112212111211221111212112112221212222211111111111111111111", "positions_angstrom": [[6.223, 4.49, 6.61], [6.081, 4.326, 11.343], [7.542, 3.2, 9.138], [3.009, 4.45, 13.895], [8.01, 6.516, 13.408], [0.831, 5.98, 10.976], [0.757, 5.008, 9.648], [7.884, 8.804, 16.871], [6.428, 6.373, 17.977], [4.187, 0.811, 5.959], [7.568, 8.087, 6.061], [6.368, 3.982, 8.138], [7.666, 4.291, 5.862], [4.77, 8.185, 12.51], [9.73, 7.758, 7.542], [3.389, 0.401, 11.714], [4.166, 2.169, 8.153], [8.989, 10.228, 11.796], [9.373, 4.705, 7.796], [9.221, 1.047, 12.674], [2.479, 9.782, 10.992], [8.588, 6.61, 14.919], [4.89, 8.663, 6.414], [7.55, 7.511, 15.865], [8.677, 7.288, 12.129], [6.246, 5.656, 10.361], [7.902, 7.462, 10.719], [7.703, 0.19, 10.839], [3.679, 10.112, 8.253], [10.27, 10.38, 7.27], [7.593, 0.304, 9.201], [9.988, 9.17, 8.283], [6.169, 7.696, 6.87], [6.127, 0.39, 8.435], [6.444, 7.249, 10.055], [3.379, 5.308, 12.583], [9.416, 6.224, 5.512], [9.2, 7.764, 6.007], [9.06, 3.592, 9.797], [1.9, 5.124, 11.863], [1.464, 7.447, 10.777], [9.375, 8.636, 17.515], [1.193, 9.022, 10.492], [8.571, 9.499, 8.96], [10.389, 3.931, 8.809], [5.364, 8.067, 10.995], [8.08, 1.74, 8.607], [6.506, 3.061, 10.389], [9.942, 6.328, 11.733], [8.744, 8.846, 12.638], [9.216, 4.729, 6.166], [3.746, 9.859, 6.633], [6.428, 7.874, 8.493], [5.076, 3.48, 6.004], [2.205, 9.547, 6.092], [0.645, 10.102, 5.936], [0.906, 2.618, 6.267], [0.977, 9.071, 8.904], [0.717, 1.18, 5.464], [4.515, 4.487, 11.774], [3.995, 2.358, 6.533], [5.842, 6.102, 6.572], [2.51, 2.918, 6.141], [4.596, 0.791, 8.916], [4.4, 0.891, 10.515], [0.59, 2.769, 7.887], [10.373, 3.712, 5.59], [10.381, 9.799, 11.048], [10.183, 8.895, 5.241], [5.726, 8.242, 13.807], [4.263, 9.816, 12.724], [3.754, 6.9, 12.73], [9.811, 4.663, 21.937], [4.11, 0.821, 15.339], [1.002, 4.752, 18.512], [8.059, 1.42, 20.017], [1.062, 0.528, 22.23], [6.311, 8.436, 23.326], [2.807, 3.189, 23.329], [6.311, 9.91, 21.937], [10.037, 7.287, 14.842], [9.958, 2.066, 19.597], [6.31, 1.937, 21.744], [6.596, 1.164, 13.829], [4.591, 0.744, 20.058], [4.559, 1.893, 23.702], [1.061, 1.898, 23.702], [1.162, 10.204, 16.178], [6.161, 2.104, 19.651], [9.81, 3.191, 23.329], [2.812, 9.913, 21.943], [9.68, 7.543, 19.747], [6.308, 3.188, 23.328], [2.48, 2.911, 17.543], [1.061, 7.146, 23.702], [9.814, 8.44, 23.331], [2.382, 1.185, 16.159], [2.811, 1.94, 21.743], [0.929, 8.552, 19.817], [4.56, 0.526, 22.228], [4.558, 5.774, 22.222], [8.049, 2.452, 13.441], [6.314, 7.186, 21.74], [8.631, 5.201, 15.754], [8.056, 1.893, 23.7], [5.572, 10.179, 14.615], [0.994, 5.142, 16.326], [4.821, 9.943, 17.985], [8.062, 7.143, 23.696], [1.06, 5.779, 22.226], [6.426, 7.533, 19.676], [1.057, 4.34, 23.755], [6.107, 1.042, 17.885], [1.05, 0.788, 19.998], [1.173, 3.277, 19.842], [4.559, 4.334, 23.75], [10.122, 3.707, 15.517], [9.993, 6.231, 18.136], [9.817, 1.942, 21.745], [2.811, 8.438, 23.329], [6.766, 8.923, 18.049], [2.984, 0.444, 18.062], [7.55, 10.067, 15.883], [9.803, 0.889, 17.991], [8.059, 4.335, 23.751], [4.64, 6.149, 20.125], [9.813, 9.912, 21.942], [8.065, 6.004, 20.052], [1.049, 6.021, 20.123], [6.31, 4.66, 21.937], [2.755, 7.252, 19.53], [4.887, 8.969, 16.262], [4.562, 7.141, 23.695], [2.809, 7.19, 21.742], [9.821, 7.192, 21.743], [8.51, 2.467, 15.479], [8.059, 5.775, 22.224], [4.415, 3.256, 19.599], [2.808, 4.662, 21.94], [8.06, 0.524, 22.229], [4.563, 9.583, 23.754], [8.059, 9.584, 23.754], [1.063, 9.588, 23.759], [2.842, 1.995, 19.524], [8.158, 5.096, 18.03], [8.006, 1.27, 17.044], [9.986, 3.586, 13.601], [6.792, 3.604, 18.43], [2.924, 4.415, 15.948], [0.577, 7.374, 16.532], [1.404, 2.669, 15.171], [5.544, 7.073, 16.133], [7.012, 3.992, 12.63], [2.111, 8.019, 17.672], [0.884, 9.895, 18.227], [8.089, 8.587, 20.135], [9.741, 3.557, 18.024], [2.622, 1.538, 12.479], [4.701, 5.285, 16.316], [4.924, 4.88, 18.399], [2.832, 5.568, 18.338], [4.492, 8.5, 19.31], [1.576, 3.013, 13.184]]}, "structure_after_r2SCAN": {"cell_angstrom": [10.5, 10.5, 29.0], "elements": "Si Si Si O O Si O Si O O O O O Si O Si O Si O O O Si O O Si O O O O O Si Si Si O Si Si O Si O O O O Si O Si O O O O O Si Si O O O Si Si O O O Si O O Si O O O O O O O O O O Hf O Hf Hf Hf O O Hf O O O O O O Hf Hf O Hf Hf O O Hf Hf O O Hf Hf Hf O O O Hf O Hf O Hf Hf O O O O O Hf O O Hf O O O O O O O O O O Hf O O O O O Hf O O Hf O O O Hf In In O O In In O Mg O O In O O O O In O O Mg", "tags": "0111111110000101010111011111001000110011111001111100000000010000100101112111222211211221122121221212212121112212111211221111212112112221212222211111111111111111111", "positions_angstrom": [[6.223, 4.49, 6.61], [6.171, 4.37, 11.319], [7.55, 3.204, 9.122], [3.118, 4.541, 13.84], [8.133, 6.565, 13.354], [0.914, 6.018, 10.928], [0.774, 5.009, 9.633], [8.107, 8.934, 16.745], [6.658, 6.525, 17.856], [4.187, 0.811, 5.959], [7.568, 8.087, 6.061], [6.368, 3.982, 8.138], [7.666, 4.291, 5.862], [4.866, 8.231, 12.481], [9.73, 7.758, 7.542], [3.448, 0.419, 11.713], [4.166, 2.169, 8.153], [9.062, 10.291, 11.771], [9.373, 4.705, 7.796], [9.376, 1.126, 12.599], [2.518, 9.822, 10.988], [8.788, 6.713, 14.825], [4.89, 8.663, 6.414], [7.769, 7.64, 15.754], [8.765, 7.367, 12.085], [6.365, 5.675, 10.323], [7.983, 7.509, 10.679], [7.772, 0.262, 10.822], [3.679, 10.112, 8.253], [10.27, 10.38, 7.27], [7.607, 0.322, 9.187], [9.988, 9.17, 8.283], [6.169, 7.696, 6.87], [6.127, 0.39, 8.435], [6.522, 7.269, 10.037], [3.47, 5.387, 12.524], [9.416, 6.224, 5.512], [9.2, 7.764, 6.007], [9.072, 3.58, 9.794], [1.998, 5.166, 11.8], [1.594, 7.46, 10.71], [9.603, 8.769, 17.369], [1.254, 9.033, 10.477], [8.571, 9.499, 8.96], [10.389, 3.931, 8.809], [5.447, 8.089, 10.97], [8.078, 1.754, 8.558], [6.542, 3.073, 10.392], [10.046, 6.428, 11.682], [8.757, 8.923, 12.62], [9.216, 4.729, 6.166], [3.746, 9.859, 6.633], [6.428, 7.874, 8.493], [5.076, 3.48, 6.004], [2.205, 9.547, 6.092], [0.645, 10.102, 5.936], [0.906, 2.618, 6.267], [0.977, 9.071, 8.904], [0.717, 1.18, 5.464], [4.608, 4.566, 11.729], [3.995, 2.358, 6.533], [5.842, 6.102, 6.572], [2.51, 2.918, 6.141], [4.596, 0.791, 8.916], [4.436, 0.917, 10.507], [0.59, 2.769, 7.887], [10.373, 3.712, 5.59], [10.432, 9.779, 11.041], [10.183, 8.895, 5.241], [5.868, 8.283, 13.736], [4.354, 9.848, 12.689], [3.82, 6.977, 12.703], [10.057, 4.838, 21.804], [4.369, 0.948, 15.255], [1.244, 4.894, 18.404], [8.303, 1.556, 19.87], [1.308, 0.703, 22.097], [6.557, 8.611, 23.194], [3.053, 3.364, 23.196], [6.557, 10.085, 21.805], [10.238, 7.379, 14.693], [10.203, 2.203, 19.461], [6.556, 2.112, 21.611], [6.789, 1.233, 13.707], [4.827, 0.901, 19.93], [4.805, 2.068, 23.569], [1.307, 2.073, 23.569], [1.412, 10.347, 16.012], [6.398, 2.245, 19.518], [10.056, 3.366, 23.196], [3.058, 10.088, 21.81], [9.93, 7.711, 19.615], [6.554, 3.363, 23.196], [2.686, 3.054, 17.432], [1.307, 7.321, 23.57], [10.06, 8.615, 23.198], [2.616, 1.323, 16.025], [3.057, 2.115, 21.611], [1.182, 8.714, 19.684], [4.806, 0.701, 22.096], [4.804, 5.949, 22.089], [8.214, 2.548, 13.36], [6.56, 7.361, 21.607], [8.844, 5.325, 15.683], [8.302, 2.068, 23.567], [5.772, 10.257, 14.512], [1.205, 5.26, 16.202], [5.041, 10.091, 17.855], [8.308, 7.318, 23.563], [1.306, 5.954, 22.093], [6.664, 7.7, 19.544], [1.303, 4.515, 23.623], [6.322, 1.189, 17.756], [1.29, 0.933, 19.862], [1.408, 3.425, 19.73], [4.805, 4.509, 23.617], [10.316, 3.814, 15.426], [10.234, 6.369, 18.021], [10.063, 2.117, 21.612], [3.057, 8.613, 23.196], [6.996, 9.081, 17.925], [3.21, 0.588, 17.93], [7.761, 10.188, 15.751], [10.056, 1.026, 17.847], [8.305, 4.51, 23.618], [4.876, 6.304, 19.991], [10.059, 10.088, 21.809], [8.312, 6.173, 19.922], [1.302, 6.177, 19.992], [6.556, 4.835, 21.804], [2.988, 7.417, 19.389], [5.116, 9.072, 16.159], [4.808, 7.316, 23.563], [3.055, 7.364, 21.609], [10.067, 7.367, 21.61], [8.69, 2.585, 15.379], [8.305, 5.95, 22.092], [4.644, 3.397, 19.458], [3.053, 4.837, 21.808], [8.306, 0.699, 22.096], [4.809, 9.758, 23.621], [8.305, 9.76, 23.622], [1.309, 9.763, 23.626], [3.078, 2.143, 19.402], [8.393, 5.239, 17.924], [8.227, 1.365, 16.941], [10.155, 3.695, 13.509], [7.025, 3.757, 18.335], [3.15, 4.553, 15.882], [0.794, 7.468, 16.386], [1.561, 2.766, 15.089], [5.77, 7.176, 15.992], [7.115, 4.08, 12.598], [2.324, 8.159, 17.523], [1.123, 10.028, 18.063], [8.334, 8.742, 19.994], [9.978, 3.693, 17.914], [2.718, 1.567, 12.498], [4.951, 5.391, 16.18], [5.164, 5.03, 18.28], [3.071, 5.722, 18.188], [4.716, 8.662, 19.191], [1.7, 3.099, 13.113]]}, "run_times": ["melt and quench of 2 cells with the learned potential PET-MAD, 64 runs (163 atoms): 2,043 to 5,865 s each on 4 vCPUs (AMD EPYC, Intel Xeon).", "r²SCAN relaxation, 128 runs (163 atoms): 87 to 713 s each on 16 vCPUs (AMD EPYC, Intel Xeon).", "HSE06 single point, 4 runs (163 atoms): 634 to 851 s each on 16 vCPUs (AMD EPYC, Intel Xeon)."]}